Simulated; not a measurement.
{"formula": "Li2IrIn", "space_group": "F-43m", "property": "plasma frequency and Fermi velocity", "method": {"name": "r²SCAN", "program": "The DFT code and BoltzTraP2 26.3.1", "known_error": "In our tests on 28 metals, its plasma frequencies missed the measured ones by 13% in the median and were mostly too high, most of all in the magnets Fe and FeSn, at 1.7 and 2.6 times the measured."}, "notes": ["BoltzTraP2 interpolated the bands from 120 irreducible k-points. The sums over the Fermi surface are at 300 K, without spin–orbit coupling. The plasma frequency is Drude's, unscreened. All electrons are taken to have one mean free path λ, which isn't calculated. Correlations that make electrons heavier are left out."], "values": {"plasma_frequency_eV": 6.18, "rms_fermi_velocity_1e5_m_per_s": 8.79, "resistivity_times_mean_free_path_1e-16_ohm_m2": 11.5}, "structure": {"cell": {"a": 6.262}, "sites": [["Li", "4a", 0, 0, 0], ["Li", "4c", 0.25, 0.25, 0.25], ["Ir", "4b", 0.5, 0.5, 0.5], ["In", "4d", 0.75, 0.75, 0.75]], "relaxed_in": "r²SCAN", "starting_structure": "a calculated one from the Materials Project"}, "ground_state": {"method": "r²SCAN", "program": "dft", "energy_above_hull_meV_per_atom": 35, "magnetic_order": "none"}, "notes_on_the_results": {"notes": ["On their own k-mesh, these sums have 0.29 states per eV and atom at the Fermi level."]}, "run_times": {"this_property": ["r²SCAN single point with band energies, 3 runs (4 atoms, 9×9×9 k-mesh): from 8 s (bands at 56 k-points) to 16 s (bands at 320 k-points) on 4 vCPUs (AMD EPYC), summing to 33 s.", "BoltzTraP2, band interpolation and Boltzmann transport, 2 runs (4 atoms, 3 bands): 8 s (120 irreducible k-points) and 9 s (56 irreducible k-points) on 4 vCPUs (AMD EPYC).", "Together these used 3.3 vCPU-minutes."]}}